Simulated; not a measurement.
{"formula": "Sc4AsSe3", "space_group": "Cmmm", "property": "relaxed structure and formation energy", "method": {"name": "r²SCAN", "program": "dft", "known_error": "On compounds other than oxides and halides in our tests, it missed measured formation enthalpies by 0.06 eV per atom and volumes by 1.6% on average. Its competing phases and elements may have used one too. Put on one zero, their energies agreed within 0.13 meV per atom in nine of ten, but about one magnetic run in fifty ended in another state."}, "notes": ["A learned potential took the relaxation's first steps, and DFT finished it. No distortion of lower symmetry was looked for, except any that an order of spins or orbitals brings, so the crystal may be unstable against one.", "The hull is built from a list of measured and predicted phases of these elements, in the same method. Most of those were relaxed by a learned potential and then loosely by DFT, which in a few left the potential's cell as it was.", "In our tests the cohesive energies of 22 transition metals missed by 0.4 eV per atom on average, and a compound carries its elements' errors in proportion.", "The states at the Fermi level are averaged over about 0.1 eV.", "A label such as Sc1 counts that element's sites, in the structure's order.", "The formation energy is relative to hcp Sc (ferromagnetic in r²SCAN, unlike the real metal; the moments lower that metal by about 40 meV per Sc atom), black As (not its usual form) and trigonal Se."], "caution": "Some of these results are doubtful; see the notes after them.", "structure": {"cell": {"a": 7.752, "b": 10.948, "c": 3.861}, "sites": [["Sc", "4g", 0.2632, 0, 0], ["Sc", "4j", 0, 0.2581, 0.5], ["As", "2c", 0.5, 0, 0.5], ["Se", "2d", 0, 0, 0.5], ["Se", "4e", 0.25, 0.25, 0]], "relaxed_in": "r²SCAN", "before_relaxation": {"source": "a calculated one from the Alexandria database", "space_group": "Cmmm", "cell": {"a": 7.784, "b": 10.974, "c": 3.866}, "sites": [["Sc", "4g", 0.2619, 0, 0], ["Sc", "4j", 0, 0.2574, 0.5], ["As", "2c", 0.5, 0, 0.5], ["Se", "2d", 0, 0, 0.5], ["Se", "4e", 0.25, 0.25, 0]]}}, "values": {"formation_energy_eV_per_atom": -1.792, "energy_above_hull_meV_per_atom": 9, "cohesive_energy_eV_per_atom": 5.11, "band_gap_eV": 0.0, "states_at_fermi_level_per_eV_per_atom": 0.52, "unenhanced_sommerfeld_coefficient_mJ_per_K2_per_mol_of_atoms": 1.22, "density_g_per_cm3": 4.98, "volume_Å3_per_atom": 20.48, "magnetic_order": "none", "dimensions_of_bonding": 3, "is_polar": false, "nearest_neighbours_Å": {"Sc–As": 2.65, "Sc–Se": 2.74}, "neighbours": {"Sc1": "2 As at 2.66 Å, 4 Se (2 at 2.74 and 2 at 2.81 Å) and 7 Sc (1 at 3.67, 4 at 3.76 and 2 at 3.86 Å) [ScAs₂Se₄ octahedron, angles 87 to 93°]", "Sc2": "1 As at 2.65 Å and 5 Se (4 at 2.74 and 1 at 2.83 Å) [ScAsSe₅ octahedron]", "As": "6 Sc (2 at 2.65 and 4 at 2.66 Å)", "Se1": "6 Sc (4 at 2.81 and 2 at 2.83 Å)", "Se2": "6 Sc at 2.74 Å"}, "lowest_mixture_of_other_formulas": [{"formula": "ScSe", "space_group": "P6_3/mmc", "share_of_atoms": 0.5, "formation_energy_eV_per_atom": -1.836, "structure_is_by_analogy": true}, {"formula": "Sc2AsSe", "space_group": "P6_3/mmc", "share_of_atoms": 0.5, "formation_energy_eV_per_atom": -1.767, "structure_is_from": "Alexandria"}], "energy_above_that_mixture_meV_per_atom": 9}, "notes_on_the_results": {"notes": ["Through its 2 As and 4 Se, Sc1 shares edges with 12 Sc, and corners with 6 Sc (Sc–As/Se–Sc 180°). Through its 1 As and 5 Se, Sc2 shares edges with 12 Sc, and corners with 6 Sc (Sc–As/Se–Sc 180°).", "The ScSe in the mixture lies 33 meV per atom below a measured form, which is in space group Fm-3m (COD 1537916).", "Learned potentials relaxed some other structures of this formula and put them higher, and DFT didn't calculate them, so one may still be lower. The nearest is in space group I4/mmm, and is estimated to lie about 5 meV per atom higher.", "The relaxed crystal is itself among the listed phases, one from Alexandria.", "No lower state came from starting with parallel or opposed spins."]}, "run_times": {"relaxation_and_ground_state": ["The learned potential PET-MAD, first guess at the structure, which DFT may not use (8 atoms): 13 s on 4 vCPUs (AMD EPYC).", "r²SCAN single point, 9 runs (8 atoms): from 9 s (224 k-points, light settings) to 38 s (224 k-points, spin-polarised, light settings) on 4 vCPUs (AMD EPYC), summing to 2.6 min.", "r²SCAN single point, 3 runs (16 atoms, spin-polarised, light settings): from 10 s (112 k-points) to 12 s (5×5×5 k-mesh) on 16 vCPUs (AMD EPYC), summing to 32 s.", "r²SCAN relaxation (8 atoms, 240 k-points, 5 steps): 9 s on 16 vCPUs (AMD EPYC).", "r²SCAN single point with band energies (8 atoms, 250 k-points, bands at 246 k-points): 10 s on 16 vCPUs (AMD EPYC).", "Together these used 25 vCPU-minutes."]}}